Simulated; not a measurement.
{"formula": "Na2HF", "space_group": "R-3m", "property": "Bader charges", "method": {"name": "r²SCAN, with Bader's analysis of the density", "program": "our DFT code", "known_error": "In our tests on over 100 crystals, our DFT code's and VASP's mean charges of an element differed by 0.01 e in the median, and by about 0.3 e at most, in perchlorates, where our DFT code's match a calculation with all the electrons."}, "notes": ["A Bader charge is not an oxidation state: in a salt it's usually smaller, and in an alloy it also counts how the atoms share the space.", "Our own script averages the atoms' charges, and gives any maximum of the density on a bond between two like atoms of a non-metal or metalloid to those atoms.", "The remaining notes are on the crystal's structure and ground state.", "The gap in r²SCAN is typically 20 to 30% too narrow, by our tests."], "values": {"mean_charges_e": {"Na": 0.86, "H": -0.81, "F": -0.91}, "mean_basin_volumes_Å3": {"Na": 8.7, "H": 16.5, "F": 17.3}}, "structure": {"cell": {"a": 3.309, "c": 16.222}, "sites": [["Na", "6c", 0, 0, 0.2479], ["H", "3a", 0, 0, 0], ["F", "3b", 0, 0, 0.5]], "relaxed_in": "r²SCAN", "starting_structure": "a calculated one from the Alexandria database"}, "ground_state": {"method": "r²SCAN", "program": "our DFT code", "energy_above_hull_meV_per_atom": 6, "magnetic_order": "none"}, "run_times": {"this_property": ["Our DFT code, r²SCAN single point with Bader charges (4 atoms, 864 k-points): 4 s on 4 vCPUs (Intel Xeon)."]}}